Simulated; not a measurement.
{"formula": "Ca3Pt3CuAs4", "space_group": "Pmmm", "property": "relaxed structure and formation energy", "method": {"name": "r²SCAN", "program": "our DFT code", "known_error": "On compounds other than oxides and halides in our tests, it missed measured formation enthalpies by 0.06 eV per atom and volumes by 1.6% on average. Its competing phases and elements may have used any of our builds. Put on one zero, their energies agreed within 0.13 meV per atom in nine of ten, but about one magnetic run in fifty ended in another state."}, "notes": ["A learned potential took the relaxation's first steps, and DFT finished it. No distortion of lower symmetry was looked for, except any that an order of spins or orbitals brings, so the crystal may be unstable against one.", "The values with spin–orbit coupling rest on a further run, with no atom moved. All the others leave it out. In our tests on six compounds, our DFT code and VASP differed by 0.01 eV per atom on average in the coupling's effect on the formation energy.", "The hull is built from a list of measured and predicted phases of these elements, in the same method. Most of those were relaxed by a learned potential and then loosely by DFT, which in a few left the potential's cell as it was.", "In our tests the cohesive energies of 22 transition metals missed by 0.4 eV per atom on average, and a compound carries its elements' errors in proportion.", "The states at the Fermi level are averaged over about 0.1 eV.", "A label such as Ca1 counts that element's sites, in the structure's order.", "Our list of phases has no other structure of this formula, so none was compared."], "structure": {"cell": {"a": 4.052, "b": 4.232, "c": 12.609}, "sites": [["Ca", "1a", 0, 0, 0], ["Ca", "2r", 0, 0.5, 0.2945], ["Pt", "1h", 0.5, 0.5, 0.5], ["Pt", "2s", 0.5, 0, 0.1889], ["Cu", "1c", 0, 0, 0.5], ["As", "2s", 0.5, 0, 0.3814], ["As", "2t", 0.5, 0.5, 0.0995]], "relaxed_in": "r²SCAN", "before_relaxation": {"source": "a calculated one, made by putting other elements into a structure from the Materials Project or the Crystallography Open Database and relaxing it with the learned potential PET-OMat", "space_group": "Pmmm", "cell": {"a": 4.115, "b": 4.207, "c": 12.866}, "sites": [["Ca", "1a", 0, 0, 0], ["Ca", "2r", 0, 0.5, 0.2944], ["Pt", "1h", 0.5, 0.5, 0.5], ["Pt", "2s", 0.5, 0, 0.1922], ["Cu", "1c", 0, 0, 0.5], ["As", "2s", 0.5, 0, 0.382], ["As", "2t", 0.5, 0.5, 0.0992]]}}, "values": {"formation_energy_eV_per_atom": -0.944, "energy_above_hull_meV_per_atom": 53, "cohesive_energy_eV_per_atom": 4.46, "band_gap_eV": 0.0, "states_at_fermi_level_per_eV_per_atom": 0.23, "unenhanced_sommerfeld_coefficient_mJ_per_K2_per_mol_of_atoms": 0.55, "density_g_per_cm3": 8.21, "volume_Å3_per_atom": 19.66, "magnetic_order": "none", "formation_energy_with_spin_orbit_eV_per_atom": -0.926, "band_gap_with_spin_orbit_eV": 0.0, "states_at_fermi_level_with_spin_orbit_per_eV_per_atom": 0.24, "dimensions_of_bonding": 3, "is_polar": false, "nearest_neighbours_Å": {"Pt–As": 2.4, "Cu–As": 2.52, "Ca–As": 3.13, "Ca–Pt": 3.13}, "neighbours": {"Ca1": "4 Pt at 3.13 Å and 8 As at 3.19 Å", "Ca2": "6 As (4 at 3.13 and 2 at 3.19 Å) and 6 Pt (4 at 3.22 and 2 at 3.29 Å) [CaAs₆ trigonal prism]", "Pt1": "4 As at 2.59 Å, 4 Cu at 2.93 Å and 4 Ca at 3.29 Å", "Pt2": "3 As (2 at 2.40 and 1 at 2.43 Å) and 6 Ca (2 at 3.13 and 4 at 3.22 Å) [PtAs₃ trigonal plane]", "Cu": "4 As at 2.52 Å and 4 Pt at 2.93 Å [CuAs₄ square, angles 73 to 107°]", "As1": "3 Pt (1 at 2.43 and 2 at 2.59 Å), 2 Cu at 2.52 Å and 4 Ca at 3.13 Å", "As2": "2 Pt at 2.40 Å, 1 As at 2.51 Å and 6 Ca at 3.19 Å"}, "shortest_distances_of_other_pairs_Å": {"Ca–Cu": 3.35}, "lowest_mixture_of_other_formulas": [{"formula": "CaPtAs", "space_group": "I4_1md", "share_of_atoms": 0.586, "formation_energy_eV_per_atom": -1.153, "structure_is_from": "Alexandria"}, {"formula": "CaPt4As6", "space_group": "C2/c", "share_of_atoms": 0.2, "formation_energy_eV_per_atom": -0.748, "structure_is_by_analogy": true}, {"formula": "CaCuAs", "space_group": "P6_3/mmc", "share_of_atoms": 0.177, "formation_energy_eV_per_atom": -0.946, "structure_is_from": "the Materials Project"}, {"formula": "PtCu7", "space_group": "Fm-3m", "share_of_atoms": 0.036, "formation_energy_eV_per_atom": -0.088, "structure_is_from": "Alexandria"}], "energy_above_that_mixture_meV_per_atom": 53}, "notes_on_the_results": {"notes": ["Through its 8 As, Ca1 shares faces with 4 Ca, edges with 8 Ca and 4 Pt, and corners with 8 Ca and 8 Pt. Through its 6 As, Ca2 shares faces with 2 Ca, edges with 4 Ca, 6 Pt and 2 Cu, and corners with 8 Ca (Ca–As–Ca 135 to 139°), 4 Pt and 4 Cu. Through its 4 As, Pt1 shares edges with 4 Ca, 2 Pt and 4 Cu, and corners with 8 Ca and 4 Pt (Pt–As–Pt 125°). Through its 3 As, Pt2 shares edges with 6 Ca, and corners with 4 Ca, 4 Pt (Pt–As–Pt 124 to 125°) and 2 Cu. Through its 4 As, Cu shares edges with 4 Ca, 4 Pt and 2 Cu, and corners with 8 Ca and 4 Pt.", "The formation energy is relative to fcc Ca, fcc Pt, fcc Cu and black As (not its usual form).", "No lower state came from starting with parallel spins."]}, "run_times": {"relaxation_and_ground_state": ["Our DFT code, r²SCAN single point, 5 runs (11 atoms): from 10 s (144 k-points, light settings) to 39 s (144 k-points, spin-polarised, light settings) on 4 vCPUs (Intel Xeon), summing to 2.1 min.", "Our DFT code, r²SCAN relaxation (11 atoms, 196 k-points, 5 steps): 15 s on 16 vCPUs (Intel Xeon).", "Our DFT code, r²SCAN single point with band energies (11 atoms, 200 k-points, bands at 207 k-points): 11 s on 16 vCPUs (AMD EPYC).", "Our DFT code, r²SCAN single point with density of states (11 atoms, 96 k-points, 768-point k-mesh for the density of states): 14 s on 16 vCPUs (Intel Xeon).", "Our DFT code, r²SCAN+SOC single point with density of states (11 atoms, 96 k-points, 768-point k-mesh for the density of states): 39 s on 16 vCPUs (Intel Xeon).", "Together these used 30 vCPU-minutes."]}}